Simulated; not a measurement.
{"material": "I4₁/amd YSi₂(001) on Pnma Pd₃B(001)", "family": "joints between two conductors", "design": {"substrate": "Pd3B", "film": "YSi2", "fit": 1}, "method": "One abrupt interface between two stoichiometric slabs in vacuum, at 0 K, with the film strained to the substrate. Indices are on the axes of each space group's standard setting. Each crystal was relaxed beforehand in r²SCAN+rVV10 in VASP. The learned potential PET-MAD ranked its faces and endings, and with D3 chose the arrangement, and but for magnetic metals and some other magnets set the film's thinning and inner displacements and each slab's far face, which DFT holds as they are. r²SCAN+rVV10 in our DFT code (PAW, 480 eV, dipole correction) relaxed up to 6 Å on each side of the interface, and the same atoms of each slab alone, for up to three pairs of endings. The values are those of the pair with the highest work of separation less the cost of its two cuts, which is the potential's less what the bare slabs gain in DFT.", "check_against_measurements": {"summary": "The works were compared with published values for 30 pairs. The 6 pairs of solid elements, whose values rest on estimated surface energies, were 0.27 J/m² off (root mean square), but the 24 of a metal on a carbide, nitride or boride, mostly measured as liquid drops and then raised by 28% (the median by which the solid metals' calculated surface energies exceed their liquids' measured surface tensions), were 1.3 J/m² too high on average, and their differences hardly beat predicting none (1.15 against 1.26 J/m²). The work functions of 41 faces, nearly all of elements, were 0.31 eV off, and 0.11 eV too low on average. Works between other compounds, and the distance, are unchecked. About a fifth of the library was added after this comparison: most of its magnets, ordered alloys and semimetals, every crystal of over 24 atoms, and those with Pr, Nd or a noble gas.", "properties": {"work of separation": {"bar": "missed, with an error in a change of 1.18 J/m², against a bar of 0.45 and 1.44 for predicting no change", "least_change_taken_as_resolved": "1.45 J/m²"}, "contact potential": {"bar": "missed, with an error in a change of 0.41 eV, against a bar of 0.30 and 0.82 for predicting no change", "least_change_taken_as_resolved": "0.45 eV"}}}, "warnings": ["Nothing tests how far the two crystals would react in time, or whether this interface could be grown. Other faces, endings or oxygen contents can give very different values."], "caution": "Some of these results are doubtful; see the notes after them.", "substrate": {"formula": "Pd3B", "space_group": "Pnma", "lattice_lengths_A": [5.474, 7.608, 4.852], "face": "(001)", "cells_in_the_ending": 1, "outer_planes_before_relaxing": "B, Pd₃ at 0.5 Å, Pd₃ at 1.3 Å, B at 1.8 Å", "on_the_relaxed_bare_face": "each element's outermost atom lies at a depth of 0.0 Å for Pd and 0.0 Å for B", "bare_work_function_eV": 5.0}, "film": {"formula": "YSi2", "space_group": "I4_1/amd", "lattice_lengths_A": [3.953, 3.953, 14.593], "face": "(001)", "cells_in_the_ending": 1, "outer_planes_before_relaxing": "Si, Y at 1.2 Å, Si at 2.4 Å", "on_the_relaxed_bare_face": "each element's outermost atom lies at a depth of 0.0 Å for Si and 1.1 Å for Y", "note": "The lattice lengths are the unstrained crystal's, and the bare levels the strained film's.", "bare_work_function_eV": 4.54}, "fit": "8 cells of YSi₂(001) on 3 of Pd₃B(001), with [1-10] along [100], in 124.9 Å² and 216 atoms; the film is strained by +2.1% and −2.1% in the plane and +0.2% along its normal", "values": {"work_of_separation_J_per_m2": 3.26, "shortest_distance_across_A": 2.17, "contact_potential_eV": -0.46}, "standard_errors": {}, "definitions": {"work_of_separation_J_per_m2": "The energy to part the interface into two relaxed slabs, with the film still strained.", "shortest_distance_across_A": "The shortest distance between an atom of the substrate and one of the film.", "contact_potential_eV": "The film's work function less the substrate's, on the bare faces that join."}, "search": ["the learned potential PET-MAD, with D3's dispersion, relaxed 32 placings, and has a work of separation of 3.34 J/m² for this one", "Pd₃B ends, before relaxing and in one cell of its face, in B, Pd₃ at 0.5 Å, Pd₃ at 1.3 Å, B at 1.8 Å", "YSi₂ ends, before relaxing and in one cell of its face, in Si, Y at 1.2 Å, Si at 2.4 Å"], "other_endings": [], "bonding": "shortest distance across 2.17 Å (Si–B, the film's atom first); contacts within 1.17 times their covalent radii and 0.7 Å of both atoms' shortest: Si–B 0.8 per nm² at 2.17 Å, Si–Pd 26.4 per nm² at 2.30–2.73 Å, Y–B 0.8 per nm² at 2.59 Å, Y–Pd 3.2 per nm² at 2.76–3.04 Å", "structure": {"cell_A": [[5.474, 0.0, 0.0], [0.0, 22.825, 0.0], [0.0, 0.0, 38.4]], "symbols": "B Pd Pd Pd Pd Pd Pd B B Pd Pd Pd Pd Pd Pd B B Pd Pd Pd Pd Pd Pd B B Pd Pd Pd Pd Pd Pd B B Pd Pd Pd Pd Pd Pd B B Pd Pd Pd Pd Pd Pd B B Pd Pd Pd Pd Pd Pd B B Pd Pd Pd Pd Pd Pd B B Pd Pd Pd Pd Pd Pd B B Pd Pd Pd Pd Pd Pd B B Pd Pd Pd Pd Pd Pd B B Pd Pd Pd Pd Pd Pd B B Pd Pd Pd Pd Pd Pd B B Pd Pd Pd Pd Pd Pd B B Pd Pd Pd Pd Pd Pd B Si Y Si Si Y Si Si Y Si Si Y Si Si Y Si Si Y Si Si Y Si Si Y Si Si Y Si Si Y Si Si Y Si Si Y Si Si Y Si Si Y Si Si Y Si Si Y Si Si Y Si Si Y Si Si Y Si Si Y Si Si Y Si Si Y Si Si Y Si Si Y Si Si Y Si Si Y Si Si Y Si Si Y Si Si Y Si Si Y Si Si Y Si Si Y Si", "substrate_atoms": 120, "positions_from_the_learned_potential_A": [[0.41, 5.71, 6.86], [2.97, 1.9, 6.79], [4.43, 7.11, 6.79], [4.43, 4.3, 6.79], [1.75, 7.1, 7.42], [1.75, 4.31, 7.42], [0.22, 1.9, 7.58], [3.28, 5.71, 7.99], [2.07, 1.9, 8.61], [5.23, 5.7, 9.1], [3.69, 0.55, 9.21], [3.69, 3.25, 9.21], [0.97, 0.54, 9.91], [0.97, 3.27, 9.91], [2.51, 5.7, 9.98], [4.87, 1.9, 10.44], [0.6, 5.71, 11.08], [2.94, 1.9, 11.52], [4.49, 7.07, 11.6], [4.49, 4.35, 11.6], [1.74, 7.09, 12.37], [1.77, 4.36, 12.36], [0.23, 1.87, 12.44], [3.32, 5.76, 12.85], [2.17, 1.73, 13.43], [5.2, 5.68, 13.94], [3.76, 0.47, 14.14], [3.78, 3.14, 14.08], [1.07, 0.39, 14.83], [1.02, 3.13, 14.8], [2.46, 5.64, 14.9], [5.04, 1.67, 15.37], [0.53, 6.13, 15.82], [3.7, 2.18, 16.9], [4.53, 7.26, 17.0], [4.61, 4.66, 16.56], [1.8, 7.04, 17.3], [1.75, 4.29, 17.39], [1.04, 1.54, 17.32], [2.82, 3.75, 15.72], [0.41, 13.32, 6.86], [2.97, 9.51, 6.79], [4.43, 14.72, 6.79], [4.43, 11.91, 6.79], [1.75, 14.71, 7.42], [1.75, 11.92, 7.42], [0.22, 9.51, 7.58], [3.28, 13.32, 7.99], [2.07, 9.51, 8.61], [5.23, 13.31, 9.1], [3.69, 8.16, 9.21], [3.69, 10.86, 9.21], [0.97, 8.14, 9.91], [0.97, 10.87, 9.91], [2.51, 13.31, 9.98], [4.87, 9.51, 10.44], [0.6, 13.32, 11.08], [2.94, 9.51, 11.52], [4.49, 14.67, 11.6], [4.49, 11.95, 11.6], [1.72, 14.68, 12.34], [1.75, 11.92, 12.33], [0.17, 9.51, 12.54], [3.31, 13.33, 12.74], [2.1, 9.53, 13.5], [5.16, 13.27, 13.93], [3.59, 8.13, 14.22], [3.6, 10.89, 14.21], [0.92, 8.11, 14.92], [0.93, 10.93, 14.88], [2.38, 13.32, 14.73], [4.91, 9.52, 14.94], [0.5, 13.8, 15.76], [4.67, 9.93, 17.04], [4.55, 15.21, 16.97], [4.44, 12.57, 16.68], [1.8, 15.44, 17.6], [1.65, 12.59, 17.29], [1.94, 9.81, 17.22], [2.95, 14.07, 16.49], [0.41, 20.92, 6.86], [2.97, 17.12, 6.79], [4.43, 22.33, 6.79], [4.43, 19.52, 6.79], [1.75, 22.32, 7.42], [1.75, 19.53, 7.42], [0.22, 17.12, 7.58], [3.28, 20.92, 7.99], [2.07, 17.12, 8.61], [5.23, 20.92, 9.1], [3.69, 15.76, 9.21], [3.69, 18.47, 9.21], [0.97, 15.75, 9.91], [0.97, 18.48, 9.91], [2.51, 20.92, 9.98], [4.87, 17.12, 10.44], [0.6, 20.92, 11.08], [2.94, 17.12, 11.52], [4.49, 22.28, 11.6], [4.49, 19.56, 11.6], [1.79, 22.31, 12.32], [1.76, 19.57, 12.3], [0.24, 17.09, 12.44], [3.31, 20.93, 12.86], [2.17, 17.06, 13.49], [5.27, 20.91, 13.78], [3.72, 15.69, 14.05], [3.76, 18.5, 13.9], [0.92, 15.74, 14.91], [1.02, 18.49, 14.73], [2.54, 20.84, 14.87], [4.89, 17.19, 15.18], [0.6, 21.22, 15.6], [3.0, 17.26, 16.08], [4.51, 22.46, 16.7], [4.61, 19.84, 16.24], [1.57, 21.56, 17.46], [2.27, 19.08, 17.75], [0.04, 17.66, 17.33], [3.66, 20.86, 17.82], [1.7, 9.95, 31.61], [1.7, 7.1, 30.52], [1.71, 9.95, 29.33], [3.07, 8.52, 28.08], [0.33, 8.52, 26.88], [3.07, 8.53, 25.77], [1.7, 7.1, 24.51], [1.72, 9.93, 23.36], [1.75, 7.11, 22.17], [0.43, 8.53, 20.85], [3.18, 8.51, 19.77], [0.44, 8.53, 18.5], [1.7, 15.66, 31.61], [1.7, 12.81, 30.52], [1.71, 15.66, 29.33], [3.07, 14.23, 28.08], [0.33, 14.23, 26.88], [3.07, 14.23, 25.77], [1.7, 12.8, 24.51], [1.71, 15.62, 23.36], [1.76, 12.69, 22.17], [0.37, 14.12, 20.97], [3.1, 14.13, 19.85], [0.24, 13.98, 18.64], [4.44, 12.81, 31.61], [4.44, 9.95, 30.52], [4.45, 12.81, 29.33], [0.33, 11.37, 28.08], [3.07, 11.38, 26.88], [0.33, 11.38, 25.77], [4.44, 9.95, 24.51], [4.45, 12.76, 23.35], [4.49, 9.9, 22.14], [3.17, 11.32, 20.84], [0.45, 11.28, 19.8], [3.28, 11.28, 18.49], [1.7, 21.37, 31.61], [1.7, 18.51, 30.52], [1.71, 21.36, 29.33], [3.07, 19.93, 28.08], [0.33, 19.94, 26.88], [3.07, 19.94, 25.77], [1.7, 18.51, 24.51], [1.68, 21.39, 23.39], [1.69, 18.47, 22.21], [0.25, 19.95, 21.01], [2.97, 20.03, 20.19], [0.04, 19.88, 18.54], [4.44, 18.51, 31.61], [4.44, 15.66, 30.52], [4.45, 18.51, 29.33], [0.33, 17.08, 28.08], [3.07, 17.08, 26.88], [0.33, 17.08, 25.77], [4.44, 15.66, 24.51], [4.43, 18.5, 23.38], [4.45, 15.57, 22.18], [3.16, 17.05, 20.92], [0.45, 16.97, 20.03], [3.35, 17.07, 18.48], [1.7, 4.25, 31.61], [1.7, 1.39, 30.52], [1.71, 4.25, 29.33], [3.07, 2.81, 28.08], [0.33, 2.82, 26.88], [3.07, 2.82, 25.77], [1.7, 1.39, 24.51], [1.69, 4.26, 23.36], [1.6, 1.47, 22.16], [0.17, 2.85, 20.84], [2.87, 2.94, 19.9], [5.38, 3.2, 18.46], [4.44, 1.39, 31.61], [4.44, 21.37, 30.52], [4.45, 1.39, 29.33], [0.33, 22.79, 28.08], [3.07, 22.79, 26.88], [0.33, 22.79, 25.77], [4.44, 21.36, 24.51], [4.4, 1.43, 23.35], [4.39, 21.52, 22.17], [2.93, 0.07, 20.84], [0.16, 0.02, 19.77], [2.93, 0.38, 18.43], [4.44, 7.1, 31.61], [4.44, 4.25, 30.52], [4.45, 7.1, 29.33], [0.33, 5.67, 28.08], [3.07, 5.67, 26.88], [0.33, 5.67, 25.77], [4.44, 4.24, 24.51], [4.46, 7.11, 23.35], [4.41, 4.3, 22.17], [3.12, 5.73, 20.85], [0.41, 5.75, 19.84], [3.34, 5.69, 18.47]], "relaxed_positions_A": [[0.41, 5.71, 6.86], [2.97, 1.9, 6.79], [4.43, 7.11, 6.79], [4.43, 4.3, 6.79], [1.75, 7.1, 7.42], [1.75, 4.31, 7.42], [0.22, 1.9, 7.58], [3.28, 5.71, 7.99], [2.07, 1.9, 8.61], [5.23, 5.7, 9.1], [3.69, 0.55, 9.21], [3.69, 3.25, 9.21], [0.97, 0.54, 9.91], [0.97, 3.27, 9.91], [2.51, 5.7, 9.98], [4.87, 1.9, 10.44], [0.6, 5.71, 11.08], [2.94, 1.9, 11.52], [4.49, 7.07, 11.6], [4.49, 4.35, 11.6], [1.73, 7.08, 12.35], [1.77, 4.35, 12.36], [0.22, 1.88, 12.45], [3.32, 5.75, 12.86], [2.15, 1.76, 13.43], [5.21, 5.66, 13.95], [3.73, 0.49, 14.13], [3.81, 3.16, 14.11], [1.03, 0.38, 14.8], [1.07, 3.15, 14.81], [2.48, 5.66, 14.91], [5.03, 1.69, 15.28], [0.5, 6.16, 15.79], [3.81, 2.21, 16.95], [4.44, 7.37, 16.84], [4.64, 4.73, 16.73], [1.72, 7.05, 17.29], [1.83, 4.29, 17.45], [1.15, 1.53, 17.29], [2.9, 3.8, 15.78], [0.41, 13.32, 6.86], [2.97, 9.51, 6.79], [4.43, 14.72, 6.79], [4.43, 11.91, 6.79], [1.75, 14.71, 7.42], [1.75, 11.92, 7.42], [0.22, 9.51, 7.58], [3.28, 13.32, 7.99], [2.07, 9.51, 8.61], [5.23, 13.31, 9.1], [3.69, 8.16, 9.21], [3.69, 10.86, 9.21], [0.97, 8.14, 9.91], [0.97, 10.87, 9.91], [2.51, 13.31, 9.98], [4.87, 9.51, 10.44], [0.6, 13.32, 11.08], [2.94, 9.51, 11.52], [4.49, 14.67, 11.6], [4.49, 11.95, 11.6], [1.72, 14.68, 12.34], [1.75, 11.93, 12.35], [0.18, 9.52, 12.52], [3.33, 13.33, 12.77], [2.1, 9.6, 13.5], [5.19, 13.28, 13.92], [3.61, 8.14, 14.11], [3.65, 10.9, 14.22], [0.93, 8.12, 14.86], [0.95, 10.9, 14.9], [2.4, 13.34, 14.76], [4.88, 9.48, 15.03], [0.5, 13.84, 15.77], [4.68, 10.02, 17.08], [4.51, 15.23, 17.1], [4.45, 12.63, 16.66], [1.76, 15.48, 17.64], [1.64, 12.56, 17.3], [1.95, 9.8, 17.27], [2.92, 14.07, 16.58], [0.41, 20.92, 6.86], [2.97, 17.12, 6.79], [4.43, 22.33, 6.79], [4.43, 19.52, 6.79], [1.75, 22.32, 7.42], [1.75, 19.53, 7.42], [0.22, 17.12, 7.58], [3.28, 20.92, 7.99], [2.07, 17.12, 8.61], [5.23, 20.92, 9.1], [3.69, 15.76, 9.21], [3.69, 18.47, 9.21], [0.97, 15.75, 9.91], [0.97, 18.48, 9.91], [2.51, 20.92, 9.98], [4.87, 17.12, 10.44], [0.6, 20.92, 11.08], [2.94, 17.12, 11.52], [4.49, 22.28, 11.6], [4.49, 19.56, 11.6], [1.79, 22.3, 12.31], [1.75, 19.56, 12.3], [0.23, 17.09, 12.43], [3.32, 20.92, 12.83], [2.15, 17.06, 13.49], [5.28, 20.91, 13.77], [3.71, 15.7, 14.04], [3.75, 18.49, 13.89], [0.89, 15.75, 14.92], [1.0, 18.49, 14.73], [2.55, 20.86, 14.83], [4.87, 17.21, 15.21], [0.61, 21.19, 15.6], [2.97, 17.25, 16.08], [4.54, 22.48, 16.71], [4.57, 19.85, 16.23], [1.6, 21.57, 17.45], [2.22, 19.09, 17.75], [-0.02, 17.69, 17.39], [3.69, 20.88, 17.86], [1.72, 9.95, 31.67], [1.72, 7.1, 30.57], [1.73, 9.95, 29.38], [3.09, 8.52, 28.13], [0.35, 8.52, 26.94], [3.09, 8.52, 25.82], [1.72, 7.1, 24.56], [1.74, 9.93, 23.39], [1.75, 7.12, 22.19], [0.4, 8.52, 20.86], [3.15, 8.54, 19.85], [0.37, 8.54, 18.49], [1.72, 15.66, 31.67], [1.72, 12.81, 30.57], [1.73, 15.66, 29.38], [3.09, 14.23, 28.13], [0.35, 14.23, 26.94], [3.09, 14.23, 25.82], [1.72, 12.8, 24.56], [1.72, 15.62, 23.4], [1.75, 12.7, 22.21], [0.37, 14.15, 21.01], [3.1, 14.14, 19.93], [0.26, 13.97, 18.67], [4.46, 12.81, 31.67], [4.46, 9.95, 30.57], [4.46, 12.8, 29.38], [0.35, 11.37, 28.13], [3.09, 11.38, 26.94], [0.35, 11.38, 25.82], [4.45, 9.95, 24.56], [4.46, 12.76, 23.39], [4.5, 9.9, 22.19], [3.16, 11.33, 20.9], [0.42, 11.3, 19.89], [3.25, 11.3, 18.53], [1.72, 21.37, 31.67], [1.72, 18.51, 30.57], [1.73, 21.36, 29.38], [3.09, 19.93, 28.13], [0.35, 19.93, 26.94], [3.09, 19.94, 25.82], [1.72, 18.51, 24.56], [1.71, 21.41, 23.43], [1.72, 18.5, 22.24], [0.29, 19.98, 21.05], [3.02, 20.04, 20.21], [0.05, 19.92, 18.53], [4.46, 18.51, 31.67], [4.46, 15.66, 30.57], [4.46, 18.51, 29.38], [0.35, 17.08, 28.13], [3.09, 17.08, 26.94], [0.35, 17.08, 25.82], [4.45, 15.66, 24.56], [4.45, 18.5, 23.43], [4.45, 15.59, 22.23], [3.16, 17.06, 20.96], [0.45, 17.01, 20.1], [3.32, 17.09, 18.52], [1.72, 4.25, 31.67], [1.72, 1.39, 30.57], [1.73, 4.25, 29.38], [3.09, 2.81, 28.13], [0.35, 2.82, 26.94], [3.09, 2.82, 25.82], [1.72, 1.39, 24.56], [1.71, 4.27, 23.4], [1.64, 1.47, 22.18], [0.24, 2.87, 20.88], [2.94, 2.94, 19.94], [5.5, 3.13, 18.51], [4.46, 1.39, 31.67], [4.46, 21.37, 30.57], [4.46, 1.39, 29.38], [0.35, 22.78, 28.13], [3.09, 22.79, 26.94], [0.35, 22.79, 25.82], [4.45, 21.36, 24.56], [4.43, 1.44, 23.39], [4.41, 21.53, 22.21], [2.98, 0.09, 20.86], [0.22, 0.04, 19.83], [2.98, 0.35, 18.44], [4.46, 7.1, 31.67], [4.46, 4.25, 30.57], [4.46, 7.1, 29.38], [0.35, 5.67, 28.13], [3.09, 5.67, 26.94], [0.35, 5.67, 25.82], [4.45, 4.24, 24.56], [4.47, 7.11, 23.39], [4.43, 4.32, 22.21], [3.13, 5.75, 20.87], [0.4, 5.75, 19.91], [3.32, 5.83, 18.48]], "largest_force_eV_per_A": 0.027}, "notes_on_the_results": {"warnings": ["The joined cell has rearranged, moving an atom of B in Pd₃B by 2.8 Å, and another search could end elsewhere.", "The crystals have begun to react or mix, and the values include that. These atoms have lost at least half of their shortest bonds to their own crystal, and are bonded to the other: 5 Pd of Pd₃B (from B to Si)."]}, "run_times": ["structure search with the learned potential PET-MAD and D3 (216 atoms): 469 s on 16 vCPUs (AMD EPYC).", "r²SCAN+rVV10 relaxation of a slab in our DFT code, 3 runs (96 to 216 atoms): 69 to 983 s each on 16 vCPUs (Intel Xeon).", "r²SCAN+rVV10 single point of a slab in our DFT code (216 atoms): 346 s on 60 vCPUs (Intel Xeon).", "r²SCAN+rVV10 single point of a slab in our DFT code, 2 runs (96 to 120 atoms): 42 to 199 s each on 16 vCPUs (Intel Xeon)."]}